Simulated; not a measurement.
{"fragment": "HfH(NH)F", "formula": "HfH2NF", "face": "HfN(100)", "about": "Part of a network of reactions for the thermal atomic layer deposition of HfN on itself. The slab was cut from the crystal at rev-vdW-DF2's lattice (a = 4.529 Å), and is 6.9 Å thick, with its lowest 50% of atoms held and Hf and N outermost. In rev-vdW-DF2 it had the lowest surface energy of 6 endings with the film's own formula, of 6 low-index faces that aren't polar, each in its smallest cell. In rev-vdW-DF2's tests of this slab with Cl, CO and an adatom, a finer k-mesh than the energies' moved an energy of adsorption by up to 0.02 eV (1.1%), a wider cell (where the site was the same) by 0.01 eV (0.6%), and more held layers by 0.07 eV (3.0%), where the percentages are of those energies' mean size. Its low work function can bring the program's warning of density in the vacuum, but 7.5 Å more vacuum moved the energies of NH₃, NH₂ and Br by at most 0.001 eV (0.1% of their binding). Vibrations are taken on a rigid slab, so by the reduced mass the stretch of a bond to one of its N, other than H's, can be a quarter or more too low.", "method": "Plane-wave PAW DFT. rev-vdW-DF2 made the structures and vibrations, from starts that learned potentials proposed, and r²SCAN+rVV10, optB88-vdW and RPBE are single points on those structures. optB88-vdW is close kin to rev-vdW-DF2, so their agreement shows little, and RPBE has no dispersion, so it binds large fragments too weakly. A star marks what is adsorbed. Each fragment is alone in its cell on a clean face, where a film that grows is crowded and rough. Energies are electronic, with no zero-point energy unless they say so. The slab is Hf40N40, with its lowest 40 atoms held, in a cell of 1.03 nm² by 25 Å, with a dipole correction. Its k-mesh is 2×2 shifted for structures and 3×3 for energies, which are extrapolated from a Gaussian smearing of 0.2 eV. Each energy had a search for lower electronic states. rev-vdW-DF2's also tested for a magnet, and the other methods have spin only where it found one. Free molecules and solids were relaxed in rev-vdW-DF2 too, in cells and meshes of their own, and each method has one cutoff for them and the slab. Atoms count as bonded within 1.22 times the sum of their covalent radii plus 0.1 Å, and hollows of different stacking aren't told apart. Wavenumbers are with the slab held still, so by the reduced mass the stretch of a bond to one of its atoms is too low, by up to about half where that atom is much the lighter.", "search": "The learned potential PET-MAD relaxed 112 starts, which were made by docking it at random sites. It then tried 64 changes to the lowest. Another learned potential relaxed 144 more starts. DFT relaxed 5 of the proposed structures.", "known_errors": ["Against 9 binding energies of H, O and small molecules on Ru, Rh and Ir, derived from measurements, the mean absolute error was 0.33 eV (29% of the mean size) in rev-vdW-DF2, 0.49 (43%) in r²SCAN+rVV10, 0.33 (29%) in optB88-vdW and 0.29 (25%) in RPBE. In rev-vdW-DF2, all of them were too strong. RPBE's error is mostly that of NH₃ and two alkanes, which it binds too weakly or not at all. In rev-vdW-DF2, 7 differences between them of over 0.2 eV (0.61 on average) were 25% off, and 100% had the right sign. So rev-vdW-DF2 missed our pass mark (0.2 eV and 25%, with differences under 50% off and 85% right in sign). Trends between faces are barely tested. No measured case had a halogen, a precursor or a large ligand, or was on Mo or a compound.", "In all 26 whole reactions that were checked against tabulated enthalpies (of metal halides, carbonyls and RuO₄), all four methods put the way from the gaseous precursor to the film too far uphill, by a mean 1.6 to 1.9 eV a molecule (47% to 57% of the mean size). Their spread doesn't show this error, and how it's shared among the steps is unknown.", "A random 75 early fragments were searched again, about three times as hard and from another seed. In rev-vdW-DF2 that found a state over 0.1 eV lower (3% of a mean formation energy) in 6 of them, by at most 0.8 eV. The larger ones among them had had about 50 to 65 starts on PET-MAD, where later ones have 112."], "formation_energy_eV": {"reaction": "Hf(solid) + HF(g) + NH3(g) → HfH(NH)F* + H2(g)", "rev-vdW-DF2": -4.02, "r²SCAN+rVV10": -4.47, "optB88-vdW": -4.37, "RPBE": -3.38, "range": "1.09 eV, 27% of their mean size (0.45 eV without RPBE)", "signs": "agree"}, "in_rev-vdW-DF2": {"bonded": "Hf to 4 Hf and 1 N; H to 1 Hf; N to 1 Hf", "bonds_to_the_slab_Å": {"Hf1–N(s)": [2.27], "Hf1–Hf(s)": [3.14, 3.26, 3.27, 3.33], "H3–Hf(s)": [2.02], "N4–Hf(s)": [2.1]}, "own_bonds_Å": {"Hf1–F2": 1.93, "Hf1–H3": 1.96, "Hf1–N4": 1.99, "N4–H5": 1.02}, "bader_charge_e": -0.6, "bader_charges_e": {"Hf1": 1.82, "F2": -0.74, "H3": -0.59, "N4": -1.44, "H5": 0.36}, "work_function_eV": {"clean": 2.87, "with_it": 3.87}, "d_band_centre_of_the_bonded_atoms_when_clean_eV": 1.44, "largest_move_of_a_slab_atom_Å": 0.24, "wavenumbers_cm-1": "55 66 94 101 138 177 431 482 566 587 615 635 1079 1409 3437", "poses_and_their_eV_above_it_on_the_structures_mesh": [["Hf to 4 Hf and 1 N; F to 1 Hf; H to 1 Hf; N to 1 Hf", -0.01], ["Hf to 4 Hf and 1 N; H to 1 Hf; N to 1 Hf", 0.0], ["Hf to 4 Hf and 1 N; H to 1 Hf; N to 1 Hf", 0.32], ["Hf to 4 Hf and 1 N; H to 1 Hf; N to 2 Hf", 0.33]], "structure_Å": "Hf1 0.00 0.00 2.26; F2 0.04 0.85 4.00; H3 1.78 -0.73 1.94; N4 -0.93 -1.75 2.18; H5 -1.30 -2.29 2.96; Hf(s) 2.09 -0.98 -0.05; Hf(s) -1.03 -2.02 0.09; Hf(s) 1.03 2.13 -0.09; Hf(s) -2.03 1.11 -0.03; N(s) 0.03 0.01 -0.01"}, "run_times": ["a search for a fragment's poses with the learned potential PET-MAD (85 atoms): 425 s on 16 vCPUs (AMD EPYC).", "relaxations with a learned potential, and not DFT (85 atoms): 27 s on one shared H100.", "rev-vdW-DF2 relaxation of a slab, 6 runs (80 to 85 atoms): 41 to 863 s each on 16 vCPUs (AMD EPYC, Intel Xeon).", "rev-vdW-DF2 single point on a slab, with a search for lower electronic states, 4 runs (80 to 85 atoms): 50 to 718 s each on 16 vCPUs (AMD EPYC, Intel Xeon).", "r²SCAN+rVV10 single point on a slab, with a search for lower electronic states, 2 runs (80 to 85 atoms): 185 to 227 s each on 16 vCPUs (AMD EPYC).", "optB88-vdW single point on a slab, with a search for lower electronic states, 2 runs (80 to 85 atoms): 68 to 97 s each on 16 vCPUs (AMD EPYC).", "RPBE single point on a slab, with a search for lower electronic states, 2 runs (80 to 85 atoms): 60 to 67 s each on 16 vCPUs (AMD EPYC, Intel Xeon).", "rev-vdW-DF2 force constants of an adsorbate by finite differences in the DFT code (85 atoms): 698 s on 16 vCPUs (AMD EPYC)."]}